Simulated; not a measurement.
{"formula": "Mg2Pt3O8", "space_group": "C2/m", "property": "point defect", "of": {"defect": "C on O's site", "site": ["O", "4i", 0.1046, 0, 0.3645]}, "method": {"name": "r²SCAN supercell at one k-point, searched from several starting structures in PBEsol, corrected for its size, and set against HSE06's band edges", "program": "VASP 6.6.1, with our DFT code for the band edges and the permittivity, and pydefect 0.10.1 for the correction", "known_error": "Twenty-four acceptors' levels were 0.26 eV from measured ones on average, and mostly too deep; formation energies were 0.5 eV off for Schottky and Frenkel pairs, nearly all in halides, and a like calculation of neutral oxygen vacancies was 0.8 eV off."}, "notes": ["Only the nearest neighbours are listed, so longer bonds may be left out. In such a compound of Pt, HSE06's gap may be too wide as well as too narrow, and the levels' depths err with it. The edges' error also passes into the formation energies of charged states, and of those with a shallow or localised carrier.", "The remaining notes are on the crystal's structure and ground state.", "In our tests on compounds of Rh, Ir, Pd, Pt or Au with oxygen or a halogen, the gap in r²SCAN was typically 30 to 50% narrower than HSE06's, which may itself be too wide."], "caution": "Some of these results are doubtful; see the notes after them.", "values": {"host_band_gap_eV": 3.04, "stable_charges": [0, -1], "further_charges_may_be_stable": true, "transition_levels": [{"charges": "0/-1", "above_valence_band_eV": 2.03, "below_conduction_band_eV": 1.01}], "formation_energy_with_fermi_level_at_valence_band_top_eV": {"0": 7.46, "-1": 9.5, "-2": 12.54}, "formation_energy_with_fermi_level_in_mid_gap_eV": 7.46, "growth_for_these_energies": {"chemical_potentials_from_elements_at_0_K_eV": {"C": -4.19, "O": -0.38}, "in_equilibrium_with": ["the phases into which the crystal would decompose, in its place", "solid PtO₂ from the Materials Project", "solid Mg₂PtO₄ (structure by analogy)", "solid MgCO₃ from the Materials Project", "solid MgPt₃O₆ from the Materials Project"]}, "unpaired_electrons": {"0": 0, "-1": 1}, "capture_of_a_carrier": {"charge_before": -1, "captures": "hole", "zero_phonon_line_eV": 2.03, "relaxation_energy_eV": 0.52, "mean_phonon_energy_meV": 64, "huang_rhys_factor": 8.1, "classical_barrier_to_nonradiative_capture_eV": 1.08, "emission_peak_if_radiative_eV": 1.51, "emission_width_at_300_K_eV": 0.47}}, "structure": {"cell": {"a": 9.634, "b": 6.03, "c": 5.297, "beta": 100.75}, "sites": [["Mg", "4i", 0.2976, 0, 0.9202], ["Pt", "2a", 0, 0, 0], ["Pt", "4h", 0, 0.2516, 0.5], ["O", "4i", 0.1046, 0, 0.3645], ["O", "4i", 0.3961, 0, 0.6274], ["O", "8j", 0.1224, 0.2276, 0.8574]], "relaxed_in": "r²SCAN", "starting_structure": "a calculated one from the Alexandria database"}, "ground_state": {"method": "r²SCAN", "program": "our DFT code", "energy_above_hull_meV_per_atom": 35, "magnetic_order": "none"}, "notes_on_the_results": {"notes": ["Charges from 0 to −2 were calculated, in a supercell of 78 atoms whose images lie 9.6 Å apart. There, at one mean-value k-point, away from Γ, VASP relaxed eleven defect structures with PBEsol, and then, with r²SCAN, the best at each charge that the defect held. A relaxation stops, often at its first step in the second functional, once it is predicted to gain under 4 meV more in the first or 8 meV in the second, and that gain is counted. One that runs out of steps may have up to 50 meV left. The size correction (after Kumagai and Oba) uses a static permittivity of 7.3 to 10.3 by axis. Of three sites it is on the one that is lowest at a charge of −2, by 1.27 and 1.51 eV in PBEsol. Its other charges were started only there, and on another site its levels may differ.", "Aligned by the mean electrostatic potential, HSE06's valence-band top lies 0.91 eV below r²SCAN's, and its conduction-band bottom 0.44 eV above r²SCAN's, whose gap is 1.69 eV with the supercell's settings. These values leave out spin–orbit coupling, which widens the ground state's gap by 0.04 eV. Unless it is said below, a deep level stays put while those edges move, so its depth changes by that edge's shift.", "At a charge of −1, with one unpaired electron and 47% of the atoms' spin on one C, it has 3 Pt at 1.96 Å, where O had 3 Pt at 2.02 Å. At a charge of 0, it has 3 Pt at 1.91 Å, where O had 3 Pt at 2.02 Å.", "By these energies the crystal can't form from O₂ at 1000 K and 1 bar (−1.10 eV for O), so, of the growths that its competing phases allow, the one that needs the least of that gas is taken, whether or not it is the best. These energies put the crystal 35 meV per atom above its competing phases of other formulas, so it is taken as level with them, which narrows the chemical potentials' range or fixes them.", "At a charge of −1 the defect can capture a hole from the valence-band top, which frees 2.03 eV. The atoms then move, by 1.5 amu^½ Å in mass-weighted distance, and give 0.52 eV to phonons, so the emission peaks at 1.51 eV. Of that relaxation, 0.13 eV is the correction for the cell's size, mostly for the ions' polarisation beyond it. The motion and its forces are only those within the cell. By the forces that set off that motion, the phonons' mean energy is 64 meV, and so the Huang–Rhys factor is 8.1. That makes the band 0.43 eV wide at half its height in the cold, and 0.47 eV at 300 K. The two states' parabolas cross 1.1 eV up, which is the classical barrier to capture without light. Any error in HSE06's gap passes into these energies. Stiff modes rule the phonons' mean energy, so the Huang–Rhys factor is a lower bound. In our tests in GaN, this method's emission peaks were 0.15 to 0.9 eV too low.", "No run was made at a positive charge, since the search stops where PBEsol shows no level of the defect's own for more holes, so such a state isn't ruled out. Not every starting structure settled in the search for a distortion that traps a hole at a charge of −2, so a lower state at a charge of −1 may have been missed.", "The remaining notes are on the crystal's structure and ground state.", "Another structure of this formula, one built by analogy with a form of Ca₂Pt₃O₈, in space group R-3m, lies 8 meV per atom below the crystal."]}, "run_times": {"this_property": ["Our DFT code, r²SCAN single point (13 atoms, 72 k-points): 11 s on 4 vCPUs (Intel Xeon).", "Our DFT code, HSE06 single point with band energies (13 atoms, 75 k-points, bands at 6 k-points): 98 s on 16 vCPUs (Intel Xeon).", "Our DFT code, r²SCAN single point with band energies (13 atoms, 135 k-points, bands at 4 k-points): 14 s on 4 vCPUs (Intel Xeon).", "Our DFT code, r²SCAN DFPT Γ-point phonons, permittivity and Born charges with their ground state (13 atoms, 5×5×5 k-mesh, further k-points of its own for the field's response): 51 s on 16 vCPUs (AMD EPYC).", "pydefect, finite-size charge corrections, 11 runs: 2 to 3 s each on 4 vCPUs, summing to 23 s.", "Its runs, timed or not, include those on the perfect crystal, and any on an element, but not those behind its hull of competing phases."]}}